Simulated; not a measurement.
{"formula": "MgC20N2F28", "space_group": "P-1", "property": "relaxed structure and formation energy", "method": {"name": "r²SCAN+rVV10", "program": "dft", "known_error": "On crystals of molecules or chains in our tests, it missed measured formation enthalpies by 0.07 eV per atom and volumes by 3% on average; but in 131 F-rich crystals, r²SCAN+rVV10, mostly without a U, made every volume smaller than the measured one, by 6% on average. Its competing phases and elements may have used any of our builds. Put on one zero, their energies agreed within 0.13 meV per atom in nine of ten, but about one magnetic run in fifty ended in another state."}, "notes": ["A learned potential took the relaxation's first steps, and DFT finished it. No distortion of lower symmetry was looked for, except any that an order of spins or orbitals brings, so the crystal may be unstable against one.", "The hull is built from a list of measured and predicted phases of these elements, in the same method. Most of those were relaxed by a learned potential and then loosely by DFT, which in a few left the potential's cell as it was.", "The cohesive energy is relative to free atoms, and not to free molecules.", "A label such as C1 counts that element's sites, in the structure's order.", "The formation energy is relative to hcp Mg, graphite, N₂ molecules and F₂ molecules.", "Our list of phases has no other structure of this formula, so none was compared.", "In a crystal of molecules, the gap in r²SCAN+rVV10 was typically 35 to 45% narrower than by G₀W₀ in our tests."], "structure": {"cell": {"a": 6.591, "b": 9.763, "c": 10.278, "alpha": 63.59, "beta": 87.55, "gamma": 75.67}, "sites": [["Mg", "1a", 0, 0, 0], ["C", "2i", 0.1168, 0.839, 0.2966], ["C", "2i", 0.1262, 0.13, 0.693], ["C", "2i", 0.1812, 0.9954, 0.2631], ["C", "2i", 0.2281, 0.7107, 0.4467], ["C", "2i", 0.2805, 0.5257, 0.2299], ["C", "2i", 0.3124, 0.6774, 0.1794], ["C", "2i", 0.3471, 0.4241, 0.8939], ["C", "2i", 0.3838, 0.5727, 0.8404], ["C", "2i", 0.4302, 0.4022, 0.2221], ["C", "2i", 0.5034, 0.6968, 0.1177], ["N", "2i", 0.1578, 0.8073, 0.1736], ["F", "2i", 0.1038, 0.1045, 0.1207], ["F", "2i", 0.1013, 0.4964, 0.2862], ["F", "2i", 0.1053, 0.0653, 0.3455], ["F", "2i", 0.1925, 0.256, 0.6662], ["F", "2i", 0.1688, 0.5773, 0.491], ["F", "2i", 0.1716, 0.3983, 0.9588], ["F", "2i", 0.1825, 0.763, 0.548], ["F", "2i", 0.2037, 0.0736, 0.6008], ["F", "2i", 0.2175, 0.0149, 0.8312], ["F", "2i", 0.2426, 0.6902, 0.8514], ["F", "2i", 0.3953, 0.259, 0.2727], ["F", "2i", 0.3873, 0.9737, 0.2651], ["F", "2i", 0.4367, 0.6762, 0.4418], ["F", "2i", 0.4572, 0.1607, 0.9361]], "relaxed_in": "r²SCAN+rVV10", "before_relaxation": {"source": "a measured one from the Crystallography Open Database", "space_group": "P-1", "cell": {"a": 6.785, "b": 10.022, "c": 10.497, "alpha": 61.91, "beta": 85.49, "gamma": 74.11}, "sites": [["Mg", "1a", 0, 0, 0], ["C", "2i", 0.1159, 0.8443, 0.2949], ["C", "2i", 0.1211, 0.1276, 0.6894], ["C", "2i", 0.1717, 0.9996, 0.256], ["C", "2i", 0.2294, 0.716, 0.4421], ["C", "2i", 0.2703, 0.5354, 0.2295], ["C", "2i", 0.3073, 0.6819, 0.1804], ["C", "2i", 0.3596, 0.4272, 0.8886], ["C", "2i", 0.4028, 0.5698, 0.8374], ["C", "2i", 0.4128, 0.4117, 0.2227], ["C", "2i", 0.498, 0.6944, 0.1218], ["N", "2i", 0.1574, 0.8146, 0.1727], ["F", "2i", 0.0894, 0.1081, 0.1169], ["F", "2i", 0.0898, 0.5132, 0.2837], ["F", "2i", 0.0994, 0.0662, 0.3381], ["F", "2i", 0.1805, 0.2546, 0.6532], ["F", "2i", 0.1799, 0.5822, 0.4879], ["F", "2i", 0.1824, 0.4072, 0.951], ["F", "2i", 0.1823, 0.7623, 0.5432], ["F", "2i", 0.1976, 0.0695, 0.6012], ["F", "2i", 0.2146, 0.0183, 0.8249], ["F", "2i", 0.2662, 0.6888, 0.8475], ["F", "2i", 0.371, 0.2725, 0.2719], ["F", "2i", 0.372, 0.9823, 0.2499], ["F", "2i", 0.4321, 0.6857, 0.4326], ["F", "2i", 0.4556, 0.1676, 0.9304]]}}, "values": {"formation_energy_eV_per_atom": -1.218, "energy_above_hull_meV_per_atom": 309, "cohesive_energy_eV_per_atom": 4.95, "band_gap_eV": 4.0, "gap_is_direct": false, "least_direct_gap_eV": 4.02, "density_g_per_cm3": 2.39, "volume_Å3_per_atom": 11.22, "magnetic_order": "none", "dimensions_of_bonding": 0, "is_polar": false, "nearest_neighbours_Å": {"C–F": 1.32, "C–N": 1.4, "Mg–N": 2.0}, "neighbours": {"Mg": "2 N at 2.00 Å and 4 F (2 at 2.14 and 2 at 2.18 Å) [MgN₂F₄ octahedron, angles 74 to 106°]", "C1": "1 N at 1.43 Å and 3 C (1 at 1.55, 1 at 1.56 and 1 at 1.57 Å)", "C2, C3 and C4": "3 F at 1.32 to 1.40 Å and 1 C at 1.55 to 1.57 Å", "C5, C7, C8, C9 and C10": "1 F at 1.33 to 1.34 Å and 2 C at 1.38 to 1.40 Å", "C6": "1 N at 1.40 Å and 2 C at 1.40 Å", "N": "2 C at 1.40 and 1.43 Å (123° apart) and 1 Mg at 2.00 Å", "F1 and F9": "1 C at 1.39 to 1.40 Å and 1 Mg at 2.14 to 2.18 Å", "F2, F3, F4, F5, F6, F7, F8, F10, F11, F12, F13 and F14": "1 C at 1.32 to 1.34 Å"}, "lowest_mixture_of_other_formulas": [{"formula": "CF4", "space_group": "C2/c", "share_of_atoms": 0.637, "formation_energy_eV_per_atom": -2.036, "structure_is_from": "the Materials Project"}, {"formula": "C", "share_of_atoms": 0.265}, {"formula": "MgF2", "space_group": "P4_2/mnm", "share_of_atoms": 0.059, "formation_energy_eV_per_atom": -3.872, "structure_is_from": "the Materials Project"}, {"formula": "N2", "space_group": "P4_2/mnm", "share_of_atoms": 0.039, "formation_energy_eV_per_atom": -0.047, "structure_is_from": "the Materials Project"}], "energy_above_that_mixture_meV_per_atom": 309}, "measured": ["Measured at 100 K: a = 6.785 Å, b = 10.022 Å, c = 10.497 Å, α = 61.91°, β = 85.49° and γ = 74.11° (Kögel et al., Inorganic Chemistry, 2014; COD 4338004). The relaxed volume is 5.4% smaller. In the measured cell, the relaxed fractional coordinates put every atom within 0.18 Å of its measured place.", "Measured: volume 11.85 Å³/atom (100 K, diffraction)."], "notes_on_the_results": {"notes": ["Its volume ends 5% smaller than in the measured structure from which it began. The calculation leaves out thermal and zero-point expansion.", "The strongest bonds, judged by their lengths, form separate MgC₂₀N₂F₂₈ groups, and the shortest contact between those is F–F at 2.72 Å.", "No moments survive from a start with parallel spins.", "The band gap is indirect, from the zone-boundary point k = (0, 0, 0.5) to Γ. The least direct gap lies at Γ. Here k is in the reciprocal axes of the conventional cell."]}, "run_times": {"relaxation_and_ground_state": ["The learned potential PET-MAD, first guess at the structure, which DFT may not use (51 atoms): 26 s on 4 vCPUs (Intel Xeon).", "r²SCAN+rVV10 single point (51 atoms, 24 k-points, spin-polarised): 3 s on one H100 GPU.", "r²SCAN+rVV10 relaxation, 2 runs (51 atoms): 29 s (80 k-points, 2 steps) and 48 s (24 k-points, 11 steps) on 16 vCPUs (AMD EPYC).", "r²SCAN+rVV10 single point with band energies (51 atoms, 24 k-points, bands at 52 k-points): 26 s on 16 vCPUs (AMD EPYC).", "r²SCAN+rVV10 single point with band energies (51 atoms, 24 k-points, bands at 14 k-points): 40 s on 4 vCPUs (Intel Xeon).", "Together these used 32 vCPU-minutes and 3 s of an H100."]}}